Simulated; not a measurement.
{"material": "amorphous SiO₂/largely crystalline HfO₂ with an oxide layer of Nb", "family": "dipole layers between amorphous silica and largely crystalline hafnia", "design": {"dopant": "Nb", "codopant": null, "share": 50}, "added_cations_1e14_per_cm2": {"Nb": 7.26}, "method": "Learned potentials made this structure. NEP89 quenched the two films, and PET-MAD relaxed them, and then, with every mass set to 25 u, melted the middle of the stack at 5000 K, held it at 3200 K for 4.5 ps, cooled it to 1400 K in 9 ps and then to 100 K, and relaxed it. r²SCAN at 500 eV (PAW, Γ point, dipole correction) then relaxed it for up to 12 steps, towards 0.12 eV/Å. Atoms tagged 0 stayed where the potentials put them, and those tagged 2 moved as one body. The undoped stacks' and crystalline oxides' values were calculated beforehand in the DFT code, with the same PAW files. A threshold shift is the vacuum step of a blank, which is the same stack with a layer of HfO₂, less this stack's.", "check_against_measurements": "This method missed its check: for six elements, differences between mean shifts were 0.32 V off, where 0.25 was allowed and predicting no change gives 0.44. That supports a large change's direction, and not its size. The other quantities are unchecked. No measured shift was compared for Nb.", "limits": "There is no silicon channel, gate metal or fixed charge, and the layer was put at the interface by hand. The potentials have no explicit long-range electrostatics. PET-MAD's energies favour large dipoles more than r²SCAN's do, so it probably exaggerates differences between layers. The slab's free faces can set its gap. The melt's height is fixed by an assumed volume for each oxide, which the added thickness mostly repeats.", "note": "This is one small glass. Its step scatters from glass to glass by 0.6 to 1.2 V, depending on the layer, so only the mean of many is a prediction. A state's shares are as the DFT code divides it among the atoms, and another division would give other shares.", "zero_of_the_shifts": "The blank only adds HfO₂ to HfO₂, which should shift nothing, yet its vacuum step lies 0.26 ± 0.05 V from that of the stack with no layer, for an unknown cause. So the zero of these shifts is unsure by about that much, and those from the blank were mostly more negative than the measured ones. This layer's mean shift is negative from the blank and positive from the stack with no layer, so the calculation doesn't show which way it moves a threshold.", "threshold_shift_of_all_cells_V": {"mean": -0.194, "standard_error": 0.054, "cells": 128, "mean_from_the_stack_with_no_layer": 0.071}, "r2SCAN": {"vacuum_step_hafnia_less_silica_eV": -1.663, "slab_gap_eV": 3.243, "highest_filled_state_shares": {"O": 0.96, "Si": 0.01, "Hf": 0.01, "Nb": 0.02}, "lowest_empty_state_shares": {"O": 0.31, "Si": 0.0, "Hf": 0.06, "Nb": 0.62}, "threshold_shift_V": 0.045, "largest_force_left_eV_per_angstrom": 0.109, "dopants": {"Nb": {"effective_coordination_number": 4.89, "oxygen_bond_angstrom": 1.923, "share_of_its_oxygens_on_Si": 0.21, "share_of_its_oxygens_on_Hf": 0.71}}, "Si_O_Si_bridges": 42, "oxygens_on_one_Si": 12, "O_O_bonds": 0}, "structure_from_the_learned_potentials": {"cell_angstrom": [10.5, 10.5, 30.0], "elements": "O O O O Si O Si O O O O O Si O O Si Si Si O Si Si O O O Si O Si O O Si O O O Si O O O O O Si Si O O Si O O O O O Si Si O O O O O O Si Si O Si O O O Si Si O O Si O O Si O O Hf Hf O O O O O O O O O Hf Hf O Hf O Hf Hf Hf Hf O O Hf O Hf O O O O O O O O Hf Hf O Hf Hf Hf O O O Hf O O O O O O Hf O Hf O O O O O O Hf Hf O O O Hf O O O O Hf Hf Nb O O O O O O O O O Nb Nb Nb O O O O O O Nb O O Nb O O Nb O Nb", "tags": "1011000011011110101110010000111011011111000100010111010000001110010100101121121211222112121112222122121112122222112222212112111112122121111222121111111111111111111111111111", "positions_angstrom": [[4.186, 7.932, 10.482], [8.443, 6.073, 7.923], [2.233, 1.854, 20.717], [5.317, 9.954, 11.974], [9.724, 2.888, 8.404], [2.887, 0.908, 8.108], [4.263, 3.494, 7.076], [10.034, 6.24, 5.913], [0.864, 8.932, 10.21], [8.875, 3.11, 12.105], [4.219, 4.968, 6.41], [10.245, 6.63, 10.256], [3.551, 1.755, 9.36], [5.502, 5.699, 9.847], [8.215, 7.571, 19.747], [7.697, 0.242, 5.934], [8.009, 2.471, 10.88], [8.454, 5.959, 6.29], [7.216, 1.183, 11.428], [2.317, 5.583, 12.115], [2.175, 2.259, 16.957], [3.634, 6.554, 8.271], [2.22, 6.694, 6.107], [6.828, 3.512, 10.492], [1.938, 1.7, 7.022], [7.77, 4.581, 5.699], [6.352, 8.117, 6.193], [4.83, 7.526, 6.049], [8.031, 5.713, 10.481], [6.0, 0.315, 10.816], [3.153, 1.476, 13.099], [3.028, 2.708, 6.32], [8.918, 8.831, 9.105], [9.193, 5.737, 9.362], [8.655, 2.882, 7.217], [9.027, 2.08, 9.661], [4.421, 7.792, 13.091], [1.106, 4.482, 12.274], [2.483, 1.603, 10.602], [3.555, 1.178, 14.638], [7.491, 9.409, 8.577], [9.236, 10.458, 5.49], [0.541, 7.594, 8.008], [2.291, 0.712, 11.973], [6.641, 9.567, 5.461], [3.904, 3.24, 8.669], [10.012, 4.357, 9.039], [6.647, 9.725, 9.859], [6.643, 8.289, 7.776], [4.075, 6.453, 9.816], [6.592, 5.086, 10.855], [2.809, 9.674, 11.861], [7.672, 0.173, 7.568], [1.558, 7.041, 12.134], [0.144, 10.117, 7.775], [0.609, 8.67, 5.606], [5.844, 3.1, 6.905], [0.024, 8.908, 8.856], [0.727, 7.261, 6.407], [7.322, 1.73, 5.382], [0.402, 7.736, 11.246], [10.323, 3.198, 14.713], [3.024, 5.525, 10.658], [1.306, 0.767, 5.85], [0.179, 10.134, 6.145], [4.174, 8.795, 11.874], [0.671, 2.4, 7.823], [6.198, 5.386, 12.396], [3.73, 6.478, 6.674], [7.495, 7.1, 5.647], [4.949, 1.172, 9.928], [7.357, 3.101, 6.288], [0.074, 5.474, 20.985], [7.366, 1.982, 20.582], [7.443, 7.196, 24.19], [0.71, 3.575, 20.442], [7.838, 3.014, 16.119], [8.59, 1.946, 24.618], [5.448, 7.518, 18.641], [8.917, 3.697, 22.805], [1.823, 1.466, 18.353], [4.391, 0.391, 19.27], [3.34, 5.442, 24.616], [0.943, 3.693, 22.612], [0.904, 8.945, 24.571], [0.837, 0.243, 20.384], [5.095, 6.078, 13.898], [8.592, 8.944, 24.618], [6.398, 3.688, 20.491], [6.191, 3.698, 22.606], [3.837, 8.808, 19.259], [9.81, 3.419, 16.759], [1.032, 7.39, 20.512], [7.443, 3.696, 24.192], [3.346, 8.95, 24.615], [6.15, 8.947, 24.56], [4.782, 8.948, 23.085], [10.206, 1.879, 20.941], [10.034, 8.946, 23.096], [3.345, 1.946, 24.614], [7.011, 5.383, 17.766], [3.662, 3.696, 22.797], [9.946, 8.542, 12.282], [9.538, 5.382, 16.588], [9.426, 8.284, 14.794], [3.666, 7.197, 22.805], [7.362, 10.038, 19.329], [4.782, 1.948, 23.085], [7.446, 0.195, 24.192], [0.901, 1.948, 24.573], [10.034, 1.947, 23.097], [2.196, 3.695, 24.195], [6.109, 0.48, 20.504], [10.307, 9.97, 18.763], [8.915, 7.199, 22.8], [6.145, 5.447, 24.562], [2.196, 7.196, 24.196], [6.192, 7.195, 22.604], [0.944, 7.199, 22.611], [2.397, 4.025, 19.396], [3.665, 0.199, 22.798], [5.154, 5.444, 20.953], [9.705, 1.432, 16.947], [2.2, 0.196, 24.197], [10.313, 8.945, 21.024], [6.35, 6.989, 20.474], [3.836, 10.098, 14.908], [8.671, 7.45, 17.354], [4.829, 2.153, 20.997], [0.898, 5.45, 24.564], [5.44, 3.166, 18.789], [8.588, 5.449, 24.615], [4.779, 5.446, 23.087], [2.036, 5.705, 17.864], [6.15, 1.949, 24.559], [5.225, 8.86, 20.886], [4.02, 5.444, 17.656], [8.909, 5.828, 18.718], [8.211, 9.744, 16.793], [8.918, 0.196, 22.806], [0.944, 0.195, 22.616], [6.193, 0.195, 22.605], [5.686, 2.926, 16.582], [10.03, 5.449, 23.091], [2.956, 8.546, 15.731], [0.331, 6.645, 18.748], [3.718, 2.57, 17.362], [1.339, 9.232, 14.692], [4.502, 7.391, 15.68], [4.75, 2.176, 14.999], [3.1, 9.204, 17.413], [6.878, 6.793, 15.22], [9.254, 5.647, 13.877], [3.339, 5.345, 13.325], [8.169, 0.948, 16.01], [10.365, 9.748, 13.698], [8.71, 9.106, 18.497], [5.385, 4.787, 15.578], [7.654, 5.245, 20.291], [1.962, 6.95, 16.329], [1.405, 3.721, 16.893], [8.936, 0.381, 14.3], [2.732, 7.002, 19.396], [8.703, 6.8, 15.48], [6.42, 1.062, 16.696], [2.261, 9.244, 20.422], [10.012, 4.114, 13.213], [9.878, 3.928, 18.805], [2.19, 1.513, 15.539], [5.535, 6.223, 17.013], [0.754, 0.548, 12.534], [3.558, 2.265, 19.384]]}, "structure_after_r2SCAN": {"cell_angstrom": [10.5, 10.5, 30.0], "elements": "O O O O Si O Si O O O O O Si O O Si Si Si O Si Si O O O Si O Si O O Si O O O Si O O O O O Si Si O O Si O O O O O Si Si O O O O O O Si Si O Si O O O Si Si O O Si O O Si O O Hf Hf O O O O O O O O O Hf Hf O Hf O Hf Hf Hf Hf O O Hf O Hf O O O O O O O O Hf Hf O Hf Hf Hf O O O Hf O O O O O O Hf O Hf O O O O O O Hf Hf O O O Hf O O O O Hf Hf Nb O O O O O O O O O Nb Nb Nb O O O O O O Nb O O Nb O O Nb O Nb", "tags": "1011000011011110101110010000111011011111000100010111010000001110010100101121121211222112121112222122121112122222112222212112111112122121111222121111111111111111111111111111", "positions_angstrom": [[4.197, 7.991, 10.436], [8.443, 6.073, 7.923], [2.273, 2.017, 20.613], [5.331, 9.954, 11.986], [9.724, 2.888, 8.404], [2.887, 0.908, 8.108], [4.263, 3.494, 7.076], [10.034, 6.24, 5.913], [0.876, 8.933, 10.199], [8.829, 3.167, 12.068], [4.219, 4.968, 6.41], [10.26, 6.627, 10.255], [3.532, 1.769, 9.35], [5.533, 5.763, 9.802], [8.239, 7.697, 19.622], [7.697, 0.242, 5.934], [7.982, 2.499, 10.849], [8.454, 5.959, 6.29], [7.182, 1.223, 11.411], [2.314, 5.614, 12.098], [2.139, 2.342, 16.861], [3.634, 6.554, 8.271], [2.22, 6.694, 6.107], [6.811, 3.54, 10.427], [1.938, 1.7, 7.022], [7.77, 4.581, 5.699], [6.352, 8.117, 6.193], [4.83, 7.526, 6.049], [8.053, 5.719, 10.489], [5.983, 0.324, 10.815], [3.068, 1.56, 13.02], [3.028, 2.708, 6.32], [8.916, 8.824, 9.106], [9.203, 5.742, 9.355], [8.655, 2.882, 7.217], [9.016, 2.082, 9.654], [4.307, 7.815, 13.045], [1.092, 4.523, 12.191], [2.418, 1.665, 10.542], [3.508, 1.248, 14.541], [7.491, 9.409, 8.577], [9.236, 10.458, 5.49], [0.541, 7.594, 8.008], [2.238, 0.765, 11.896], [6.641, 9.567, 5.461], [3.904, 3.24, 8.669], [10.012, 4.357, 9.039], [6.649, 9.749, 9.855], [6.643, 8.289, 7.776], [4.099, 6.501, 9.802], [6.594, 5.111, 10.814], [2.805, 9.748, 11.785], [7.672, 0.173, 7.568], [1.558, 7.074, 12.134], [0.144, 10.117, 7.775], [0.609, 8.67, 5.606], [5.844, 3.1, 6.905], [0.024, 8.908, 8.856], [0.727, 7.261, 6.407], [7.322, 1.73, 5.382], [0.4, 7.748, 11.235], [10.312, 3.317, 14.62], [3.07, 5.577, 10.668], [1.306, 0.767, 5.85], [0.179, 10.134, 6.145], [4.148, 8.844, 11.832], [0.671, 2.4, 7.823], [6.167, 5.41, 12.346], [3.73, 6.478, 6.674], [7.495, 7.1, 5.647], [4.902, 1.161, 9.951], [7.357, 3.101, 6.288], [0.086, 5.638, 20.812], [7.378, 2.151, 20.411], [7.467, 7.362, 24.02], [0.732, 3.728, 20.298], [7.814, 3.103, 16.014], [8.615, 2.112, 24.448], [5.452, 7.67, 18.489], [8.941, 3.863, 22.635], [1.802, 1.577, 18.282], [4.414, 0.534, 19.109], [3.364, 5.608, 24.446], [0.967, 3.859, 22.442], [0.928, 9.111, 24.401], [0.868, 0.411, 20.184], [5.059, 6.116, 13.828], [8.616, 9.11, 24.448], [6.414, 3.855, 20.321], [6.215, 3.864, 22.436], [3.846, 8.966, 19.098], [9.782, 3.529, 16.656], [1.052, 7.566, 20.346], [7.467, 3.862, 24.022], [3.37, 9.115, 24.445], [6.174, 9.113, 24.39], [4.806, 9.114, 22.915], [10.233, 2.03, 20.769], [10.058, 9.112, 22.926], [3.37, 2.112, 24.444], [7.025, 5.528, 17.693], [3.686, 3.862, 22.627], [9.925, 8.566, 12.238], [9.526, 5.492, 16.484], [9.348, 8.406, 14.712], [3.691, 7.363, 22.635], [7.45, 10.162, 19.263], [4.806, 2.114, 22.915], [7.47, 0.361, 24.022], [0.926, 2.114, 24.403], [10.058, 2.113, 22.927], [2.22, 3.861, 24.025], [6.146, 0.633, 20.335], [10.394, 10.082, 18.558], [8.939, 7.365, 22.63], [6.17, 5.613, 24.392], [2.22, 7.362, 24.026], [6.217, 7.361, 22.434], [0.969, 7.365, 22.441], [2.411, 4.166, 19.25], [3.69, 0.365, 22.628], [5.17, 5.607, 20.776], [9.691, 1.547, 16.845], [2.224, 0.362, 24.027], [10.314, 9.113, 20.838], [6.373, 7.148, 20.324], [3.822, 10.169, 14.766], [8.672, 7.577, 17.24], [4.85, 2.32, 20.833], [0.922, 5.616, 24.394], [5.449, 3.295, 18.625], [8.612, 5.615, 24.445], [4.804, 5.612, 22.917], [2.052, 5.828, 17.74], [6.174, 2.115, 24.389], [5.234, 9.011, 20.726], [4.024, 5.56, 17.515], [8.94, 5.957, 18.619], [8.211, 9.875, 16.716], [8.943, 0.362, 22.636], [0.968, 0.361, 22.446], [6.218, 0.361, 22.435], [5.65, 3.011, 16.456], [10.054, 5.615, 22.921], [2.94, 8.628, 15.584], [0.347, 6.807, 18.593], [3.685, 2.666, 17.248], [1.303, 9.318, 14.588], [4.494, 7.472, 15.587], [4.705, 2.25, 14.887], [3.057, 9.311, 17.26], [6.848, 6.884, 15.125], [9.24, 5.76, 13.774], [3.308, 5.347, 13.328], [8.146, 1.067, 15.911], [10.32, 9.827, 13.611], [8.777, 9.222, 18.383], [5.402, 4.868, 15.494], [7.689, 5.388, 20.195], [1.96, 7.028, 16.171], [1.383, 3.799, 16.776], [8.923, 0.489, 14.212], [2.746, 7.156, 19.235], [8.675, 6.897, 15.375], [6.39, 1.15, 16.596], [2.28, 9.405, 20.263], [9.981, 4.214, 13.116], [9.896, 4.057, 18.684], [2.158, 1.549, 15.474], [5.551, 6.36, 16.912], [0.692, 0.586, 12.408], [3.575, 2.401, 19.263]]}, "run_times": ["melt and quench of 2 cells with the learned potential PET-MAD, 64 runs (172 atoms): 2,460 to 5,323 s each on 4 vCPUs (AMD EPYC, Intel Xeon).", "r²SCAN relaxation, 128 runs (172 atoms): 103 to 619 s each on 16 vCPUs (AMD EPYC, Intel Xeon).", "HSE06 single point, 4 runs (172 atoms): 422 to 573 s each on 16 vCPUs (AMD EPYC)."]}